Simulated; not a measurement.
{"formula": "ScIrSi", "space_group": "Pnma", "property": "Seebeck coefficient against doping and temperature", "of": {"carriers": "electrons"}, "method": {"name": "Boltzmann equation at a constant relaxation time, on HSE06's bands with spin–orbit coupling, as our own script fitted them to its levels and r²SCAN's", "program": "The DFT code and BoltzTraP2 26.3.1", "known_error": "In our tests on five undoped semimetals at 300 K, it had the wrong sign in two, and missed the measured coefficients by 8 to 79 μV/K, while it gave another, Fe₂VAl, a false gap of about 1 eV. In later tests with the DFT code on ScAs and WSi₂, whose bands overlap by over 1 eV, it had the right signs, and missed their small coefficients by up to 7 μV/K. Our only test on a doped crystal whose bands overlap by over 0.1 eV in r²SCAN was Cu₃SbSe₄, which is really a semiconductor, and there it missed measured coefficients by up to 370 μV/K."}, "notes": ["BoltzTraP2 interpolated the bands from 739 k-points that symmetry leaves distinct, and misses further points near the edges by about 2 meV.", "Each mass is that of one parabolic band with as many electrons and the same conductivity or Seebeck coefficient. Those are of the electrons alone, and count the undoped crystal's own among them.", "The values without an axis are for grains of all orientations side by side.", "While one sign of carrier conducts, the coefficient depends on how the relaxation time changes with energy, and not on its length. The second set of values has scattering in proportion to the density of states, which in doped crystals missed measurements by more, nearly always falling short, and sometimes had the wrong sign. Among undoped semimetals it had the measured sign in CoSi, NbP, NbAs, TaAs and ScAs, but on r²SCAN's bands not in Fe₂VAl.", "Doping only moves the Fermi level in the static crystal's bands, which is crude at 10²¹ per cm³. Phonon drag and polarons are left out, and whether the crystal can be so doped or so heated isn't calculated."], "caution": "Some of these results are doubtful; see the notes after them.", "structure": {"cell": {"a": 6.473, "b": 4.058, "c": 7.268}, "sites": [["Sc", "4c", 0.0096, 0.25, 0.1866], ["Ir", "4c", 0.1601, 0.25, 0.5602], ["Si", "4c", 0.2904, 0.25, 0.8797]], "relaxed_in": "r²SCAN", "starting_structure": "a calculated one from the Materials Project"}, "values": {"net_doping_per_cm3": [1e+18, 1e+19, 1e+20, 1e+21], "seebeck_coefficient_microvolt_per_K": {"300 K": [11, 10, 5, -39], "600 K": [9, 8, 1, -58], "900 K": [2, 1, -6, -63]}, "seebeck_coefficient_with_scattering_by_density_of_states_microvolt_per_K": {"300 K": [14, 13, 5, -21], "600 K": [24, 23, 17, -27], "900 K": [22, 21, 18, -19]}, "seebeck_coefficient_by_axis_microvolt_per_K": {"a": {"300 K": [-53, -53, -54, -51], "600 K": [-90, -90, -94, -91], "900 K": [-117, -117, -119, -114]}, "b": {"300 K": [-30, -30, -37, -45], "600 K": [-42, -43, -52, -75], "900 K": [-44, -45, -53, -86]}, "c": {"300 K": [52, 52, 53, -3], "600 K": [73, 74, 74, 18], "900 K": [79, 79, 79, 32]}}, "conductivity_over_relaxation_time_1e18_per_ohm_m_s": {"300 K": [24, 24, 23, 33], "600 K": [28, 28, 28, 36], "900 K": [33, 33, 33, 40]}, "conductivity_over_relaxation_time_by_axis_1e18_per_ohm_m_s": {"a": {"300 K": [12, 12, 13, 31], "600 K": [14, 14, 15, 33], "900 K": [18, 18, 19, 35]}, "b": {"300 K": [21, 21, 22, 50], "600 K": [27, 27, 28, 51], "900 K": [34, 34, 35, 54]}, "c": {"300 K": [39, 38, 35, 20], "600 K": [43, 42, 40, 25], "900 K": [48, 48, 46, 32]}}, "undoped_seebeck_coefficient_microvolt_per_K": {"300 K": 11, "600 K": 9, "900 K": 2}, "undoped_seebeck_coefficient_with_scattering_by_density_of_states_microvolt_per_K": {"300 K": 14, "600 K": 24, "900 K": 22}, "undoped_seebeck_coefficient_by_axis_microvolt_per_K": {"a": {"300 K": -53, "600 K": -90, "900 K": -117}, "b": {"300 K": -29, "600 K": -42, "900 K": -44}, "c": {"300 K": 52, "600 K": 73, "900 K": 79}}, "undoped_conductivity_over_relaxation_time_1e18_per_ohm_m_s": {"300 K": 24, "600 K": 28, "900 K": 33}, "undoped_conductivity_over_relaxation_time_by_axis_1e18_per_ohm_m_s": {"a": {"300 K": 12, "600 K": 14, "900 K": 18}, "b": {"300 K": 21, "600 K": 27, "900 K": 34}, "c": {"300 K": 39, "600 K": 43, "900 K": 48}}, "undoped_carriers_of_each_sign_per_cm3": {"300 K": 2.6e+20, "600 K": 3.4e+20, "900 K": 4.5e+20}, "fermi_level_above_the_conduction_band_bottom_eV": {"300 K": [0.1, 0.1, 0.11, 0.24], "600 K": [0.1, 0.1, 0.11, 0.23], "900 K": [0.09, 0.09, 0.11, 0.22]}, "conductivity_mass_in_electron_masses": {"300 K": [0.83, 0.83, 0.84, 0.89], "600 K": [0.86, 0.86, 0.86, 0.91], "900 K": [0.9, 0.91, 0.91, 0.95]}, "seebeck_mass_in_electron_masses": {"300 K": [1.5, 1.5, 1.5, 1.7], "600 K": [1.6, 1.6, 1.6, 1.7], "900 K": [1.6, 1.6, 1.6, 1.6]}, "highest_power_factor_over_relaxation_time_1e10_W_per_m_K2_s": {"300 K": 5.0, "600 K": 12, "900 K": 16}, "doping_at_that_power_factor_per_cm3": {"300 K": 1e+21, "600 K": 1e+21, "900 K": 1e+21}, "seebeck_coefficient_at_that_power_factor_microvolt_per_K": {"300 K": -39, "600 K": -58, "900 K": -63}, "overlap_of_these_bands_eV": 0.24}, "ground_state": {"method": "r²SCAN", "program": "dft", "energy_above_hull_meV_per_atom": 0, "magnetic_order": "none"}, "notes_on_the_results": {"notes": ["The bands are r²SCAN's, corrected by a fit to HSE06's own levels at 64 k-points. Near the edges the fit misses a point that is left out of it by about 17 meV, on average.", "The bands have an overlap of 0.24 eV, against an overlap of 0.44 eV in r²SCAN with spin–orbit coupling. A narrow gap or an overlap can change much with the method, and these results with it. HSE06 was made self-consistent on a thin k-mesh, which can widen a narrow gap by about 0.05 eV.", "Within 0.3 eV of their bottom, the conduction bands have minima at a point near k = (0, 0.45, 0) (2 valleys). Here k is in the reciprocal axes of the conventional cell. Valleys with a barrier of under 15 meV between them count as one.", "If the real crystal has a gap, even HSE06 may leave it too narrow or closed, since the structure was relaxed without one, which can move the bonds that set it.", "The undoped crystal's own electrons and holes change the coefficient by 10 μV/K or more up to 10²¹ per cm³ at 300 K, up to 10²¹ at 600 K and up to 10²¹ at 900 K, and the second set's often at heavier doping and lower temperature too. Those values, of which some even have their sign reversed, hang on the overlap, and on giving electrons and holes the same relaxation time.", "The undoped values hang on the overlap, and the coefficient above all on the assumption that electrons and holes have the same relaxation time.", "The highest power factor is sought among the dopings of 10¹⁷ to 10²¹ per cm³ that give the coefficient the carriers' own sign, and leave the Fermi level within 0.5 eV of the overlap. At 300, 600 and 900 K it is still rising at one of those limits. At 300, 600 and 900 K its coefficient is under 100 μV/K in size, so the carriers' own conduction of heat would leave a poor thermoelectric."]}, "run_times": {"this_property": ["r²SCAN+SOC single point with band energies, 14 runs (12 atoms, 280 k-points): from 25 s (bands at 10 k-points) to 47 s (bands at 84 k-points) on 16 vCPUs (AMD EPYC), summing to 8.4 min.", "Gaussian-process model of a hybrid's correction to the bands, 5 runs: 2 s each on 4 vCPUs (Intel Xeon), summing to 10 s.", "HSE06+SOC single point with band energies, 4 runs (12 atoms, 24 k-points, light settings): from 7.4 min (bands at 12 k-points) to 13 min (bands at 18 k-points) on 16 vCPUs (AMD EPYC), summing to 37 min.", "BoltzTraP2, band interpolation and Boltzmann transport (12 atoms, 8 bands, 739 irreducible k-points): 21 s on 4 vCPUs (Intel Xeon).", "BoltzTraP2, band interpolation and search for valleys (12 atoms, 8 bands, 739 irreducible k-points): 19 s on 4 vCPUs (Intel Xeon).", "Together these used 12 vCPU-hours."]}}